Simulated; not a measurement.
{"material": "amorphous Zr₈₃Hf₁₀Al₇ oxide", "family": "amorphous high-κ oxides", "design": {"base": "Zr", "second": "Hf", "second_percent": 10, "third": "Al", "third_percent": 7, "fourth": null, "fourth_percent": 0, "nitrogen": 0}, "nominal_atomic_percent": {"Al": 2.36, "Hf": 3.37, "O": 66.27, "Zr": 27.99}, "method": "One cell of this glass, which learned potentials quenched from the melt and DFT then relaxed. One cell's values scatter about the glass's. Springs kept the hot anions from pairing. So fast a quench leaves more disorder than a real glass has, and the composition may really crystallise or unmix. VASP then calculated the cells in r²SCAN+rVV10 at one k-point, without spin. A learned potential proposes how the ions follow a strain or a field, and directions in which it slides are pinned. That can leave one cell's modulus a fifth too high. The moduli are Voigt's averages, an upper bound. Neighbours are counted within 1.32 times the cation's usual distance to its three nearest anions, and their means are over the cations. The mean bond length averages each kind of bond's median. The formation energy is from the elements' crystals and molecules, with no correction. The electrons' responses are plain r²SCAN's. The spectrum is of independent electrons on a finer mesh, with the empty bands raised by HSE06's shift. Tauc's line is fitted where α is 30,000 to 200,000 per cm, and no gap is given where it ends well below the cells' lowest transitions. The index is at 633 nm, from ε∞ in a finite field, with that spectrum's dispersion.", "check_against_measurements": {"summary": "Against measurements on dense films and bulk glasses of oxides and oxynitrides, this method's mean error, and its root-mean-square error in a change, were: density 1% low and 5% (45 cases); Young's modulus 18% low and 21% (29 cases); index 1% high and 3% (34 cases); dielectric constant κ 3% low and 37% (76 cases); Tauc gap 13% low and 23% (31 cases, and 1 with no value). Over amorphous materials of all sorts, they were 1% high and 2% for 50 bond lengths, and 1% high and 13% for 53 coordination numbers. No formation energy or thermal conductivity was compared.", "properties": {"density": {"bar": "met", "least_change_taken_as_resolved": "12%"}, "Young's modulus": {"bar": "missed, with an error in a change of 21% (23% among films), against a bar of 11% and 64% for predicting no change", "least_change_taken_as_resolved": "26%"}, "refractive index": {"bar": "missed, with an error in a change of 4.1% among films, against a bar of 3.5% and 19% for predicting no change", "least_change_taken_as_resolved": "7%"}, "dielectric constant κ": {"bar": "missed, with an error in a change of 37% (45% among films), against a bar of 15% and 90% for predicting no change", "least_change_taken_as_resolved": "57%"}, "Tauc gap": {"bar": "missed, with an error in a change of 23%, against a bar of 9% and 39% for predicting no change", "least_change_taken_as_resolved": "26%"}, "mean bond length": {"bar": "missed, with an error in a change of 2.7% among films, against a bar of 2% and 22% for predicting no change", "least_change_taken_as_resolved": "4%"}, "mean coordination number": {"bar": "missed, with an error in a change of 13% (15% among films), against a bar of 10% and 69% for predicting no change", "least_change_taken_as_resolved": "17%"}}}, "known_limit": "In the comparison with measurements, five of nine films with much La or Zr had a calculated κ of 1.6 to 1.8 times the measured one, though two of LaLuO₃ had a third too little. So a rise in κ that comes from adding either may not be real.", "atoms_in_the_cell": {"Al": 4, "Hf": 3, "O": 66, "Zr": 27}, "density_g_per_cm3": 5.634, "youngs_modulus_gpa": 137.849, "mean_coordination": 6.353, "mean_bond_length_angstrom": 2.098, "formation_energy_ev_per_atom": -3.62, "static_dielectric_constant": 19.499, "refractive_index": 2.135, "tauc_gap_ev": 5.183, "bulk_modulus_gpa": 139.806, "shear_modulus_gpa": 51.603, "electronic_dielectric_constant": 4.411, "hse06_gap_between_levels_at_gamma_ev": 5.063, "failures": [], "structure_from_the_learned_potential": {"cubic_cell_side_angstrom": 10.711, "positions_angstrom": {"Al": [[3.363, 5.996, 2.172], [8.587, 8.968, 7.237], [4.055, 3.847, 4.819], [7.058, 8.705, 9.72]], "Hf": [[8.073, 7.439, 4.088], [1.438, 5.528, 4.8], [7.094, 2.284, 7.497]], "O": [[6.79, 1.502, 5.585], [7.364, 5.482, 3.397], [5.361, 3.051, 3.592], [3.922, 2.291, 5.714], [6.72, 7.708, 2.528], [3.974, 9.617, 0.333], [1.236, 1.81, 7.182], [5.485, 4.521, 5.756], [0.223, 0.621, 9.955], [8.603, 6.491, 5.761], [8.29, 2.483, 3.444], [0.411, 2.4, 2.266], [1.732, 9.978, 4.366], [8.754, 8.91, 10.493], [5.324, 1.534, 8.1], [0.938, 6.304, 8.722], [1.52, 7.338, 5.63], [9.676, 1.875, 5.862], [7.109, 1.641, 10.075], [1.325, 1.957, 4.629], [8.156, 5.905, 0.033], [2.257, 1.198, 0.993], [0.824, 3.391, 9.094], [3.098, 4.548, 3.404], [5.903, 6.619, 7.34], [8.012, 3.809, 6.272], [6.555, 0.411, 3.099], [9.266, 2.437, 0.29], [3.358, 3.785, 8.273], [3.565, 7.555, 7.6], [0.85, 9.814, 1.619], [5.91, 7.528, 0.055], [0.019, 4.715, 0.345], [7.231, 8.78, 5.878], [4.418, 7.611, 5.121], [7.873, 10.18, 8.409], [10.622, 7.572, 0.497], [3.392, 1.622, 3.208], [3.206, 0.708, 9.264], [0.167, 4.31, 5.815], [6.507, 10.028, 0.277], [7.113, 3.799, 1.106], [1.658, 9.944, 7.107], [3.925, 5.875, 9.413], [4.245, 9.911, 3.318], [10.158, 8.332, 7.978], [9.459, 10.048, 6.074], [2.975, 4.907, 5.9], [9.638, 7.252, 2.811], [8.53, 9.329, 3.489], [5.431, 9.165, 8.741], [9.257, 5.057, 8.505], [4.77, 5.041, 1.53], [2.141, 8.544, 9.54], [8.897, 2.209, 8.434], [7.905, 7.557, 8.463], [0.104, 4.801, 3.371], [4.553, 10.346, 5.975], [2.261, 6.151, 0.777], [1.893, 6.787, 3.175], [10.191, 0.57, 3.773], [2.51, 3.575, 0.506], [4.054, 7.627, 2.299], [6.771, 4.046, 8.537], [5.175, 1.68, 0.944], [8.746, 0.263, 1.296]], "Zr": [[4.073, 7.879, 9.684], [9.732, 6.966, 9.504], [10.356, 2.896, 4.102], [4.266, 5.494, 7.361], [9.652, 9.102, 1.695], [4.919, 0.883, 4.446], [10.42, 3.192, 7.398], [8.366, 0.338, 4.561], [1.522, 0.739, 2.895], [2.992, 8.389, 4.037], [5.306, 8.631, 6.595], [3.236, 1.946, 7.599], [7.024, 3.828, 4.47], [8.862, 0.459, 9.921], [6.601, 5.907, 1.399], [7.67, 5.665, 7.289], [0.577, 0.337, 5.828], [7.288, 1.734, 1.575], [0.634, 2.525, 0.279], [0.382, 6.067, 1.758], [1.924, 10.293, 10.502], [3.898, 2.967, 1.81], [5.42, 9.143, 1.854], [8.247, 3.915, 10.079], [5.209, 0.507, 9.896], [2.072, 4.966, 9.774], [1.451, 8.066, 7.539]]}}, "structure_relaxed_by_dft": {"cubic_cell_side_angstrom": 10.705, "positions_angstrom": {"Al": [[3.368, 5.979, 2.172], [8.583, 9.073, 7.218], [4.112, 3.811, 4.826], [6.987, 8.633, 9.767]], "Hf": [[8.01, 7.384, 4.007], [1.473, 5.495, 4.769], [7.204, 1.989, 7.561]], "O": [[6.823, 1.211, 5.679], [7.218, 5.555, 3.189], [5.437, 3.109, 3.665], [4.005, 2.256, 5.747], [6.913, 7.808, 2.307], [3.945, 9.612, 0.35], [1.266, 1.854, 7.179], [5.474, 4.604, 5.81], [0.228, 0.657, 9.987], [8.098, 5.942, 5.466], [8.28, 2.583, 3.512], [0.444, 2.4, 2.277], [1.777, 9.953, 4.376], [8.725, 8.997, 10.377], [5.323, 1.52, 8.119], [0.91, 6.345, 8.744], [1.576, 7.29, 5.659], [9.706, 1.864, 5.898], [7.115, 1.619, 10.054], [1.36, 1.974, 4.638], [8.086, 5.966, 10.607], [2.3, 1.226, 1.024], [0.819, 3.428, 9.109], [3.136, 4.537, 3.401], [5.848, 6.587, 7.522], [7.926, 3.595, 6.373], [6.582, 0.46, 3.088], [9.229, 2.404, 0.404], [3.344, 3.843, 8.28], [3.552, 7.65, 7.589], [0.808, 9.833, 1.619], [5.831, 7.524, 0.012], [10.6, 4.719, 0.357], [7.326, 8.594, 5.863], [4.483, 7.465, 5.196], [7.929, 10.525, 8.166], [10.489, 7.57, 0.509], [3.451, 1.613, 3.245], [3.192, 0.753, 9.288], [0.117, 4.354, 5.775], [6.489, 10.003, 0.243], [7.13, 3.842, 1.039], [1.651, 9.97, 7.139], [3.854, 5.939, 9.384], [4.292, 9.873, 3.324], [10.122, 8.34, 7.901], [9.497, 10.026, 5.995], [2.943, 4.778, 5.876], [9.684, 7.229, 2.909], [8.531, 9.316, 3.517], [5.466, 9.196, 8.729], [9.253, 5.11, 8.414], [4.707, 4.986, 1.444], [2.09, 8.575, 9.54], [9.006, 2.287, 8.557], [7.855, 7.689, 8.411], [0.172, 4.775, 3.322], [4.548, 10.196, 5.915], [2.232, 6.18, 0.794], [1.946, 6.801, 3.19], [10.233, 0.607, 3.761], [2.452, 3.613, 0.537], [4.191, 7.537, 2.382], [6.833, 3.936, 8.593], [5.203, 1.73, 0.956], [8.691, 0.24, 1.336]], "Zr": [[4.028, 7.925, 9.644], [9.661, 7.003, 9.451], [10.365, 2.9, 4.1], [4.162, 5.567, 7.311], [9.589, 9.107, 1.714], [4.983, 0.856, 4.474], [10.422, 3.216, 7.386], [8.388, 0.357, 4.517], [1.555, 0.736, 2.922], [3.076, 8.361, 4.114], [5.39, 8.569, 6.622], [3.25, 1.989, 7.619], [7.08, 4.056, 4.544], [8.869, 0.48, 9.943], [6.527, 5.889, 1.276], [7.521, 5.487, 7.345], [0.599, 0.35, 5.829], [7.315, 1.818, 1.6], [0.614, 2.544, 0.299], [0.37, 6.085, 1.754], [1.917, 10.311, 10.53], [3.869, 2.97, 1.819], [5.433, 9.132, 1.833], [8.323, 3.922, 10.059], [5.193, 0.544, 9.923], [2.06, 4.989, 9.767], [1.426, 8.088, 7.539]]}}, "run_times": ["melt and quench on the learned potential PET-MAD-S 1.6 (with VASP's single points, to correct its pressure), 6 runs (98 to 101 atoms): 5,197 to 9,145 s each on 4 vCPUs (AMD EPYC).", "r²SCAN+rVV10 relaxation in VASP, 6 runs (98 to 101 atoms): 273 to 505 s each on 16 vCPUs (AMD EPYC, Intel Xeon).", "r²SCAN response to a field in VASP, 4 runs (98 to 101 atoms): 923 to 2,390 s each on 16 vCPUs (AMD EPYC, Intel Xeon).", "r²SCAN+rVV10 force constants in VASP, 4 runs (98 to 101 atoms): 450 to 669 s each on 16 vCPUs (AMD EPYC).", "r²SCAN+rVV10 elastic constants in VASP, 6 runs (98 to 101 atoms): 580 to 1,474 s each on 16 vCPUs (AMD EPYC, Intel Xeon).", "HSE06 levels in VASP, 4 runs (98 to 101 atoms): 183 to 241 s each on 16 vCPUs (AMD EPYC, Intel Xeon).", "r²SCAN optical spectrum in VASP, 4 runs (98 to 101 atoms): 668 to 1,100 s each on 16 vCPUs (AMD EPYC)."]}